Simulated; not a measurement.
{"formula": "LaMnIrSi2", "space_group": "I-4m2", "property": "electric field gradients and quadrupole couplings", "method": {"name": "r²SCAN", "program": "dft", "known_error": "These runs use the DFT code's usual PAW data, as the ground state did."}, "notes": ["The gradients are for atoms at rest. Vzz is the tensor's principal value of largest size. A coupling is the size of eQVzz/h, for the isotope's tabulated quadrupole moment Q (Stone, IAEA, INDC(NDS)-0833, 2021).", "Spin–orbit coupling is left out, which can move the gradients at and beside Ir. In our tests it moved some heavy elements' by next to nothing, and Bi's in Bi₂Se₃ by over half.", "The gradients are those of the magnetic state, whose order, uneven filling of the orbitals or slight distortion can give a site a gradient or an asymmetry that the structure's symmetry forbids. Where it makes a site's atoms differ, the largest is given. An NQR line leaves out the hyperfine field of that order, which would split it.", "The remaining notes are on the crystal's structure and ground state.", "r²SCAN can give a metal moments that are too large, or that the real one lacks, and can choose the wrong order."], "caution": "Some of these results are doubtful; see the notes after them.", "structure": {"cell": {"a": 4.09, "c": 10.578}, "sites": [["La", "2a", 0, 0, 0], ["Mn", "2c", 0, 0.5, 0.25], ["Ir", "2d", 0, 0.5, 0.75], ["Si", "4e", 0, 0, 0.3779]], "relaxed_in": "r²SCAN", "starting_structure": "a calculated one from the Open Quantum Materials Database"}, "values": {"sites": {"La": {"Vzz_1e21_V_per_m2": -5.33, "asymmetry": 0.37, "isotope": "139La", "quadrupole_coupling_size_MHz": 26.6, "highest_NQR_line_MHz": 5.61}, "Mn": {"Vzz_1e21_V_per_m2": 0.9, "asymmetry": 0.8, "isotope": "55Mn", "quadrupole_coupling_size_MHz": 7.2, "highest_NQR_line_MHz": 1.97}, "Ir": {"Vzz_1e21_V_per_m2": -2.82, "asymmetry": 0.44, "Vzz_axis": "at 51° to its shortest bond (to Si)", "isotope": "191Ir", "quadrupole_coupling_size_MHz": 55.7, "highest_NQR_line_MHz": 28.7}, "Si": {"Vzz_1e21_V_per_m2": 2.51, "asymmetry": 0.7}}}, "ground_state": {"method": "r²SCAN", "program": "dft", "energy_above_hull_meV_per_atom": 0, "magnetic_order": "antiferromagnetic"}, "notes_on_the_results": {"notes": ["By Löwdin's projections in the DFT code, Ir's d orbitals hold 8.09 electrons, and dxy + dx²−y² − (dxz + dyz)/2 − dz² is +0.01, with z along the axis of Vzz. These counts move charge from anions to cations, so they compare only between sites with like neighbours, and to about 0.03 electron. A positive imbalance makes Vzz more positive, but uneven p orbitals, which aren't counted, often outweigh it.", "The gradient at Ir is less sure than the known error says.", "At La, Mn and Si, a coarser mesh of k-points may change the gradient by up to a quarter, or by 0.04 × 10²¹ V/m² where it is small."]}, "run_times": {"this_property": ["r²SCAN single point with electric field gradients (10 atoms, 2,304 k-points, spin-polarised): 3.0 min on 16 vCPUs (Intel Xeon).", "r²SCAN single point with electric field gradients on a coarser k-mesh as a check (10 atoms, 1,152 k-points, spin-polarised): 2.1 min on 16 vCPUs (Intel Xeon).", "r²SCAN single point (10 atoms, 540 k-points, spin-polarised): 84 s on 16 vCPUs (AMD EPYC).", "Together these used 1.7 vCPU-hours."]}}